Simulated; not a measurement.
{"material": "amorphous SiO₂/largely crystalline HfO₂ with an oxide layer of 75% Lu and 25% Ca", "family": "dipole layers between amorphous silica and largely crystalline hafnia", "design": {"dopant": "Ca", "codopant": "Lu", "share": 75}, "added_cations_1e14_per_cm2": {"Ca": 1.81, "Lu": 5.44}, "method": "Learned potentials made this structure. NEP89 quenched the two films, and PET-MAD relaxed them, and then, with every mass set to 25 u, melted the middle of the stack at 5000 K, held it at 3200 K for 4.5 ps, cooled it to 1400 K in 9 ps and then to 100 K, and relaxed it. r²SCAN at 500 eV (PAW, Γ point, dipole correction) then relaxed it for up to 12 steps, towards 0.12 eV/Å. Atoms tagged 0 stayed where the potentials put them, and those tagged 2 moved as one body. The undoped stacks' and crystalline oxides' values were calculated beforehand in the DFT code, with the same PAW files. A threshold shift is the vacuum step of a blank, which is the same stack with a layer of HfO₂, less this stack's.", "check_against_measurements": "This method missed its check: for six elements, differences between mean shifts were 0.32 V off, where 0.25 was allowed and predicting no change gives 0.44. That supports a large change's direction, and not its size. The other quantities are unchecked. No measured shift was compared for Ca. No measured shift was compared for Lu.", "limits": "There is no silicon channel, gate metal or fixed charge, and the layer was put at the interface by hand. The potentials have no explicit long-range electrostatics. PET-MAD's energies favour large dipoles more than r²SCAN's do, so it probably exaggerates differences between layers. The slab's free faces can set its gap. The melt's height is fixed by an assumed volume for each oxide, which the added thickness mostly repeats.", "note": "This is one small glass. Its step scatters from glass to glass by 0.6 to 1.2 V, depending on the layer, so only the mean of many is a prediction. A state's shares are as the DFT code divides it among the atoms, and another division would give other shares.", "zero_of_the_shifts": "The blank only adds HfO₂ to HfO₂, which should shift nothing, yet its vacuum step lies 0.26 ± 0.05 V from that of the stack with no layer, for an unknown cause. So the zero of these shifts is unsure by about that much, and those from the blank were mostly more negative than the measured ones.", "threshold_shift_of_all_cells_V": {"mean": -0.442, "standard_error": 0.078, "cells": 128, "mean_from_the_stack_with_no_layer": -0.178}, "r2SCAN": {"vacuum_step_hafnia_less_silica_eV": 0.467, "slab_gap_eV": 3.669, "highest_filled_state_shares": {"O": 0.92, "Si": 0.0, "Hf": 0.04, "Lu": 0.04, "Ca": 0.0}, "lowest_empty_state_shares": {"O": 0.62, "Si": 0.19, "Hf": 0.12, "Lu": 0.04, "Ca": 0.02}, "threshold_shift_V": -1.201, "largest_force_left_eV_per_angstrom": 0.087, "dopants": {"Ca": {"effective_coordination_number": 4.68, "oxygen_bond_angstrom": 2.337, "share_of_its_oxygens_on_Si": 0.7, "share_of_its_oxygens_on_Hf": 0.3}, "Lu": {"effective_coordination_number": 5.38, "oxygen_bond_angstrom": 2.219, "share_of_its_oxygens_on_Si": 0.41, "share_of_its_oxygens_on_Hf": 0.7}}, "Si_O_Si_bridges": 41, "oxygens_on_one_Si": 14, "O_O_bonds": 0}, "structure_from_the_learned_potentials": {"cell_angstrom": [10.5, 10.5, 29.0], "elements": "O O Si O O O O O O O Si O O O Si Si O O Si Si O O Si Si O O Si O Si Si O Si Si Si Si Si O Si Si O Si O Si O O O O O Si O O O O O O Si O O O O O O O Si O O Si O O O O O O Hf Hf Hf O O O Hf O O O O O Hf O O O Hf Hf Hf O O O Hf O O O O O Hf O O O O O O O Hf O O O O Hf O Hf O O Hf Hf O O O Hf O O O O O Hf O Hf Hf Hf Hf O Hf O O O Hf O Hf O O Lu Lu O Lu O O O O Lu Lu Lu O O Ca O O Ca", "tags": "1010001011010010111101101000001110001111111110101111000010000010000101112211222121112211111212222121121221212212111112122111222222211112111222211111111111111111111", "positions_angstrom": [[8.284, 8.694, 10.122], [10.096, 2.97, 6.159], [1.435, 10.016, 11.31], [10.276, 7.886, 8.282], [8.275, 9.634, 7.639], [0.673, 5.413, 7.401], [8.593, 5.386, 10.199], [6.567, 9.819, 5.494], [1.194, 6.288, 9.83], [9.009, 0.059, 13.158], [7.968, 6.648, 6.508], [5.776, 9.301, 11.229], [10.433, 0.871, 7.704], [6.603, 4.826, 8.5], [7.094, 8.308, 11.203], [10.237, 1.318, 6.149], [9.748, 3.72, 20.055], [6.801, 2.567, 17.738], [7.24, 3.262, 11.727], [1.663, 5.04, 10.701], [8.426, 7.992, 5.652], [3.823, 2.143, 11.317], [4.789, 2.155, 12.657], [3.906, 7.888, 8.058], [3.82, 7.674, 12.117], [9.047, 0.356, 5.524], [1.273, 0.52, 8.534], [5.052, 3.951, 6.678], [8.095, 9.594, 6.026], [8.754, 8.41, 8.591], [2.05, 5.398, 12.225], [4.186, 8.859, 11.093], [3.234, 2.571, 9.883], [2.573, 0.771, 5.995], [4.541, 2.48, 7.129], [5.128, 10.182, 6.159], [0.823, 0.884, 11.967], [8.628, 3.263, 14.258], [10.37, 0.91, 13.303], [7.592, 8.177, 12.721], [6.982, 5.48, 9.949], [4.056, 8.408, 9.547], [3.032, 5.307, 15.57], [2.786, 4.152, 9.997], [0.259, 4.158, 11.037], [2.347, 10.496, 7.43], [6.395, 1.954, 12.08], [4.578, 6.407, 7.909], [9.396, 3.979, 10.104], [8.473, 2.836, 10.755], [6.458, 6.871, 10.594], [6.301, 4.392, 11.003], [7.896, 7.128, 8.077], [5.435, 1.147, 6.841], [3.135, 2.264, 6.333], [9.962, 4.317, 7.121], [7.621, 2.254, 14.907], [4.354, 2.448, 8.736], [2.32, 7.533, 7.819], [6.473, 6.124, 6.151], [8.878, 5.3, 6.398], [1.109, 0.936, 5.314], [3.082, 10.038, 11.307], [0.96, 6.769, 8.294], [9.624, 3.639, 8.568], [4.681, 8.892, 7.044], [5.628, 5.337, 7.302], [1.909, 1.808, 9.333], [3.78, 10.468, 5.235], [0.748, 0.585, 14.597], [6.944, 0.449, 19.382], [0.97, 9.968, 9.726], [5.709, 5.527, 21.754], [6.964, 2.025, 23.336], [0.413, 4.561, 13.362], [5.77, 2.065, 19.57], [8.432, 5.529, 21.941], [5.71, 2.025, 21.754], [5.672, 0.276, 23.71], [8.509, 7.386, 18.093], [5.67, 7.282, 23.71], [4.595, 7.29, 20.115], [7.475, 5.549, 18.081], [4.771, 5.61, 18.119], [0.417, 3.777, 23.702], [9.548, 7.277, 22.229], [0.869, 8.28, 15.175], [10.026, 7.22, 19.969], [7.05, 3.767, 19.957], [3.522, 7.266, 18.353], [8.343, 3.739, 18.423], [6.966, 9.024, 23.336], [1.226, 0.688, 17.59], [3.184, 2.028, 21.95], [5.712, 9.022, 21.752], [9.547, 3.777, 22.228], [0.418, 0.276, 23.703], [2.095, 8.62, 18.628], [8.434, 9.026, 21.942], [10.441, 6.429, 13.574], [7.175, 7.351, 19.839], [4.296, 7.28, 22.24], [4.619, 8.971, 18.095], [8.114, 7.275, 23.759], [2.859, 3.777, 23.762], [7.311, 8.912, 17.908], [5.671, 3.779, 23.711], [4.179, 2.094, 18.157], [8.111, 3.777, 23.754], [1.709, 9.026, 23.336], [2.398, 5.802, 19.296], [0.417, 7.277, 23.703], [3.706, 6.24, 14.456], [1.633, 4.7, 14.866], [6.085, 5.64, 19.67], [3.685, 4.034, 16.305], [0.378, 1.787, 19.383], [0.46, 5.521, 21.746], [4.496, 3.836, 20.095], [1.71, 5.525, 23.334], [6.966, 5.527, 23.335], [1.563, 3.44, 18.96], [1.726, 0.353, 20.024], [4.585, 0.281, 20.145], [9.547, 0.278, 22.23], [3.182, 9.03, 21.95], [2.858, 0.278, 23.765], [3.182, 5.529, 21.948], [0.457, 2.025, 21.748], [8.113, 0.276, 23.757], [4.298, 0.278, 22.241], [9.687, 0.216, 20.085], [0.353, 9.975, 16.257], [0.478, 9.182, 19.668], [6.034, 9.107, 19.554], [4.298, 3.78, 22.239], [10.052, 8.832, 17.879], [3.403, 4.02, 18.41], [10.031, 5.418, 17.904], [0.459, 9.022, 21.748], [8.43, 2.026, 21.942], [1.711, 2.027, 23.334], [2.856, 7.277, 23.763], [0.538, 5.333, 19.637], [0.912, 8.767, 12.171], [9.939, 2.566, 13.408], [3.18, 0.119, 18.535], [7.774, 0.473, 17.338], [8.839, 7.221, 15.998], [6.913, 0.346, 14.06], [9.411, 2.042, 17.96], [2.394, 6.31, 16.704], [8.968, 10.018, 15.682], [4.82, 0.952, 13.702], [2.023, 7.467, 13.392], [0.144, 6.178, 16.012], [9.23, 8.353, 14.128], [4.723, 3.572, 13.384], [7.891, 4.048, 13.001], [5.278, 2.376, 15.91], [9.499, 4.384, 15.006], [6.212, 0.325, 15.961], [4.819, 5.637, 12.627]]}, "structure_after_r2SCAN": {"cell_angstrom": [10.5, 10.5, 29.0], "elements": "O O Si O O O O O O O Si O O O Si Si O O Si Si O O Si Si O O Si O Si Si O Si Si Si Si Si O Si Si O Si O Si O O O O O Si O O O O O O Si O O O O O O O Si O O Si O O O O O O Hf Hf Hf O O O Hf O O O O O Hf O O O Hf Hf Hf O O O Hf O O O O O Hf O O O O O O O Hf O O O O Hf O Hf O O Hf Hf O O O Hf O O O O O Hf O Hf Hf Hf Hf O Hf O O O Hf O Hf O O Lu Lu O Lu O O O O Lu Lu Lu O O Ca O O Ca", "tags": "1010001011010010111101101000001110001111111110101111000010000010000101112211222121112211111212222121121221212212111112122111222222211112111222211111111111111111111", "positions_angstrom": [[8.261, 8.68, 10.121], [10.096, 2.97, 6.159], [1.452, 9.875, 11.272], [10.276, 7.886, 8.282], [8.275, 9.634, 7.639], [0.673, 5.413, 7.401], [8.567, 5.362, 10.217], [6.567, 9.819, 5.494], [1.152, 6.259, 9.824], [8.919, -0.191, 12.993], [7.968, 6.648, 6.508], [5.764, 9.273, 11.247], [10.433, 0.871, 7.704], [6.603, 4.826, 8.5], [7.054, 8.253, 11.169], [10.237, 1.318, 6.149], [9.556, 3.267, 19.925], [6.631, 2.099, 17.637], [7.144, 3.169, 11.651], [1.621, 4.989, 10.664], [8.426, 7.992, 5.652], [3.698, 2.116, 11.3], [4.745, 2.077, 12.582], [3.906, 7.888, 8.058], [3.85, 7.587, 12.146], [9.047, 0.356, 5.524], [1.273, 0.52, 8.534], [5.052, 3.951, 6.678], [8.095, 9.594, 6.026], [8.754, 8.41, 8.591], [1.986, 5.278, 12.193], [4.182, 8.781, 11.118], [3.2, 2.572, 9.854], [2.573, 0.771, 5.995], [4.541, 2.48, 7.129], [5.128, 10.182, 6.159], [0.786, 0.7, 11.94], [8.536, 2.997, 14.173], [10.258, 0.662, 13.217], [7.45, 7.976, 12.698], [6.958, 5.455, 9.952], [4.071, 8.369, 9.554], [2.919, 4.952, 15.472], [2.744, 4.148, 9.906], [0.227, 4.06, 10.971], [2.347, 10.496, 7.43], [6.275, 1.858, 11.868], [4.578, 6.407, 7.909], [9.336, 3.938, 10.091], [8.386, 2.788, 10.666], [6.415, 6.864, 10.499], [6.26, 4.386, 10.992], [7.896, 7.128, 8.077], [5.435, 1.147, 6.841], [3.135, 2.264, 6.333], [9.962, 4.317, 7.121], [7.518, 1.97, 14.77], [4.354, 2.448, 8.736], [2.32, 7.533, 7.819], [6.473, 6.124, 6.151], [8.878, 5.3, 6.398], [1.109, 0.936, 5.314], [3.092, 9.968, 11.3], [0.96, 6.769, 8.294], [9.624, 3.639, 8.568], [4.681, 8.892, 7.044], [5.628, 5.337, 7.302], [1.876, 1.823, 9.294], [3.78, 10.468, 5.235], [0.575, 0.306, 14.544], [6.759, -0.01, 19.3], [1.011, 9.916, 9.678], [5.514, 5.068, 21.629], [6.769, 1.566, 23.21], [0.313, 4.326, 13.248], [5.582, 1.611, 19.457], [8.238, 5.071, 21.815], [5.515, 1.567, 21.628], [5.477, -0.182, 23.585], [8.328, 6.954, 18.038], [5.476, 6.823, 23.584], [4.407, 6.857, 19.989], [7.303, 5.107, 17.967], [4.582, 5.18, 18.0], [0.222, 3.319, 23.576], [9.354, 6.819, 22.103], [0.749, 7.983, 15.108], [9.824, 6.779, 19.821], [6.864, 3.315, 19.842], [3.327, 6.84, 18.248], [8.157, 3.289, 18.316], [6.771, 8.565, 23.21], [1.091, 0.347, 17.471], [2.99, 1.57, 21.824], [5.518, 8.564, 21.626], [9.352, 3.319, 22.102], [0.223, -0.182, 23.577], [1.877, 8.193, 18.44], [8.239, 8.568, 21.816], [10.318, 6.171, 13.48], [6.991, 6.897, 19.737], [4.102, 6.822, 22.114], [4.429, 8.532, 17.961], [7.919, 6.817, 23.633], [2.664, 3.319, 23.636], [7.104, 8.45, 17.804], [5.476, 3.321, 23.585], [4.0, 1.664, 18.014], [7.917, 3.319, 23.628], [1.514, 8.568, 23.21], [2.214, 5.372, 19.191], [0.222, 6.819, 23.577], [3.599, 5.991, 14.449], [1.547, 4.39, 14.711], [5.894, 5.186, 19.553], [3.539, 3.647, 16.17], [0.202, 1.35, 19.27], [0.265, 5.063, 21.62], [4.308, 3.388, 19.958], [1.516, 5.067, 23.209], [6.771, 5.069, 23.21], [1.382, 3.021, 18.874], [1.543, -0.101, 19.894], [4.392, -0.167, 20.014], [9.352, -0.18, 22.104], [2.987, 8.571, 21.824], [2.663, -0.18, 23.639], [2.988, 5.07, 21.823], [0.262, 1.567, 21.622], [7.918, -0.182, 23.632], [4.103, -0.18, 22.115], [9.508, -0.226, 19.947], [0.186, 9.646, 16.181], [0.297, 8.745, 19.558], [5.83, 8.655, 19.446], [4.104, 3.321, 22.113], [9.82, 8.503, 17.766], [3.215, 3.586, 18.294], [9.864, 4.998, 17.796], [0.264, 8.564, 21.622], [8.235, 1.568, 21.816], [1.516, 1.568, 23.208], [2.662, 6.819, 23.637], [0.365, 4.871, 19.53], [0.984, 8.563, 12.054], [9.824, 2.319, 13.294], [3.006, -0.318, 18.397], [7.621, 0.012, 17.275], [8.701, 6.833, 15.908], [6.835, 0.042, 13.945], [9.236, 1.598, 17.834], [2.227, 5.892, 16.623], [8.802, 9.664, 15.536], [4.774, 0.851, 13.6], [1.96, 7.25, 13.369], [0.02, 5.798, 15.967], [9.079, 7.988, 14.127], [4.755, 3.495, 13.303], [7.818, 3.869, 12.958], [5.136, 1.976, 15.831], [9.428, 4.092, 14.931], [6.106, -0.065, 15.814], [4.979, 5.622, 12.777]]}, "run_times": ["melt and quench of 2 cells with the learned potential PET-MAD, 64 runs (163 atoms): 2,431 to 6,362 s each on 4 vCPUs (AMD EPYC, Intel Xeon).", "r²SCAN relaxation, 128 runs (163 atoms): 152 to 1,458 s each on 16 vCPUs (AMD EPYC, Intel Xeon).", "HSE06 single point, 4 runs (163 atoms): 861 to 1,273 s each on 16 vCPUs (AMD EPYC, Intel Xeon)."]}